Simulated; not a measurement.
{"formula": "PdTeBrCl", "space_group": "P-1", "property": "spin–orbit splittings at the band edges", "method": {"name": "r²SCAN with spin–orbit coupling", "program": "dft", "known_error": "In our tests on 11 semiconductors with no atom heavier than tellurium, r²SCAN's split-off energies were typically 5% under the measured ones (in Carrier and Wei, arXiv:cond-mat/0403409), while its gaps are usually too narrow, and its spin splittings have had only one test against measurement (Sakano et al., arXiv:1205.3005)."}, "notes": ["The bands, and so the gap, were made self-consistent with spin–orbit coupling, with no atom moved.", "The crystal has an inversion, which with time reversal keeps every level twofold, so no band's spins are split.", "Coordinates of k are in the reciprocal axes of the conventional cell."], "caution": "The crystal's structure or ground state is in some doubt; see the notes after the results.", "structure": {"cell": {"a": 4.015, "b": 6.819, "c": 7.919, "alpha": 71.22, "beta": 84.09, "gamma": 85.25}, "sites": [["Pd", "2i", 0.235, 0.2562, 0.4908], ["Te", "2i", 0.3166, 0.9891, 0.3211], ["Br", "2i", 0.1816, 0.48, 0.7009], ["Cl", "2i", 0.3104, 0.8054, 0.9316]], "relaxed_in": "r²SCAN+rVV10", "starting_structure": "a calculated one, made by putting other elements into a structure from the Materials Project or the Crystallography Open Database and relaxing it with the learned potential PET-OMat"}, "values": {"r²SCAN_gap_without_the_coupling_eV": 1.01, "r²SCAN_gap_with_the_coupling_eV": 0.99, "valence_top_at": "near k = (0.01, 0.05, 0.12)", "conduction_bottom_at": "near k = (0.18, −0.26, 0.25)", "valence_spin_splitting_meV": 0, "valence_spin_splitting_coefficient_α_eV_Å": 0, "conduction_spin_splitting_meV": 0, "conduction_spin_splitting_coefficient_α_eV_Å": 0}, "ground_state": {"method": "r²SCAN+rVV10", "program": "dft", "energy_above_hull_meV_per_atom": 4, "magnetic_order": "none"}, "notes_on_the_results": {"notes": ["Without the coupling, neither edge is a threefold level that lies clear of the other bands, so no split-off energy is given.", "The remaining notes are on the crystal's structure and ground state.", "In our tests on compounds of Rh, Ir, Pd, Pt or Au with oxygen or a halogen, so narrow a gap in r²SCAN+rVV10 was typically 45 to 65% narrower than HSE06's, which may itself be too wide."]}, "run_times": {"this_property": ["r²SCAN single point (8 atoms, 54 k-points): 12 s on 4 vCPUs (Intel Xeon).", "r²SCAN single point (8 atoms, 200 k-points): 9 s on 16 vCPUs (Intel Xeon).", "r²SCAN single point with band energies (8 atoms, 54 k-points, bands at 185 k-points): 15 s on 16 vCPUs (Intel Xeon).", "r²SCAN single point with band energies, 2 runs (8 atoms, 54 k-points): 27 s (bands at 45 k-points) and 31 s (bands at 68 k-points) on 4 vCPUs (Intel Xeon).", "r²SCAN+SOC single point with band energies (8 atoms, 54 k-points, with a search for the band edges over many further k-points): 13 s on 16 vCPUs (Intel Xeon).", "Together these used 15 vCPU-minutes."]}}